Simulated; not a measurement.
{"formula": "AlCrO4", "space_group": "Cmmm", "property": "relaxed structure and formation energy", "method": {"name": "r²SCAN+U (U = 1 eV on Cr)", "program": "dft", "known_error": "On oxides and halides with a U in our tests, it missed measured formation enthalpies by 0.03 eV per atom and volumes by 1% on average. Its competing phases and elements may have used any of our builds. Put on one zero, their energies agreed within 0.13 meV per atom in nine of ten, but about one magnetic run in fifty ended in another state."}, "notes": ["A learned potential took the relaxation's first steps, and DFT finished it. No distortion of lower symmetry was looked for, except any that an order of spins or orbitals brings, so the crystal may be unstable against one.", "The hull is built from a list of measured and predicted phases of these elements, in the same method. Most of those were relaxed by a learned potential and then loosely by DFT, which in a few left the potential's cell as it was.", "The energies of the metals with a U, and of O₂, F₂ and Cl₂, each have a shift that is fitted to measured formation enthalpies.", "The states at the Fermi level are averaged over about 0.1 eV.", "A label such as O1 counts that element's sites, in the structure's order.", "The formation energy is relative to fcc Al, Cr's fitted energy and O₂'s fitted energy.", "Our list of phases has no other structure of this formula, so none was compared.", "The relaxed crystal is itself among the listed phases, one from the Materials Project.", "r²SCAN+U can choose the wrong magnetic order, or give one to a crystal that really has none."], "caution": "Some of these results are doubtful; see the notes after them.", "values": {"formation_energy_eV_per_atom": -2.353, "energy_above_hull_meV_per_atom": 105, "band_gap_eV": 0.0, "states_at_fermi_level_per_eV_per_atom": 0.19, "unenhanced_sommerfeld_coefficient_mJ_per_K2_per_mol_of_atoms": 0.44, "density_g_per_cm3": 4.36, "volume_Å3_per_atom": 9.08, "magnetic_order": "ferromagnetic", "kind_of_order_is_decided_in_this_method": true, "net_moment_μB_per_formula_unit": 1.0, "dimensions_of_bonding": 3, "is_polar": false, "nearest_neighbours_Å": {"Cr–O": 1.81, "Al–O": 1.89}, "neighbours": {"Al": "6 O (4 at 1.89 and 2 at 1.90 Å) [AlO₆ octahedron, angles 82 to 98°]", "Cr": "6 O (2 at 1.81 and 4 at 1.88 Å) [CrO₆ octahedron, angles 81 to 99°]", "O1": "1 Cr at 1.81 Å and 2 Al at 1.89 Å", "O2": "2 Cr at 1.88 Å and 1 Al at 1.90 Å"}, "shortest_distances_of_other_pairs_Å": {"Al–Al": 2.86, "Cr–Cr": 2.86, "Al–Cr": 3.37}, "lowest_mixture_of_other_formulas": [{"formula": "Cr5O12", "space_group": "Pbcn", "share_of_atoms": 0.567, "formation_energy_eV_per_atom": -1.84, "structure_is_from": "the Materials Project"}, {"formula": "Al2O3", "space_group": "R-3c", "share_of_atoms": 0.417, "formation_energy_eV_per_atom": -3.397, "structure_is_from": "the Materials Project"}, {"formula": "O2", "share_of_atoms": 0.017}], "energy_above_that_mixture_meV_per_atom": 105}, "structure": {"cell": {"a": 6.098, "b": 6.255, "c": 2.857}, "sites": [["Al", "2a", 0, 0, 0], ["Cr", "2c", 0.5, 0, 0.5], ["O", "4h", 0.2024, 0, 0.5], ["O", "4i", 0, 0.3034, 0]], "relaxed_in": "r²SCAN+U (U = 1 eV on Cr)", "before_relaxation": {"source": "a calculated one from the Alexandria database", "space_group": "Cmmm", "cell": {"a": 6.229, "b": 6.376, "c": 2.906}, "sites": [["Al", "2a", 0, 0, 0], ["Cr", "2c", 0.5, 0, 0.5], ["O", "4h", 0.197, 0, 0.5], ["O", "4i", 0, 0.3018, 0]]}}, "notes_on_the_results": {"notes": ["Through its 6 O, Al shares edges with 2 Al, and corners with 8 Cr. Through its 6 O, Cr shares edges with 2 Cr, and corners with 8 Al.", "Occupations of the d shells' natural orbitals, out of 1 for each spin, with U = 1 eV on Cr: Cr, majority 0.97, 0.50, 0.49, 0.47, 0.41 and minority 0.38, 0.37, 0.25, 0.22, 0.13.", "The electrons with a U may settle in several states, and this is the lowest that a search found in this cell.", "It has no gap, as the valence and conduction bands overlap, by at least 0.36 eV.", "The crystal comes out as a metal with its U, which suits insulators: a U favours moments, and an order of charges or orbitals that would open a gap can be missed."]}, "run_times": {"relaxation_and_ground_state": ["The learned potential PET-OMat, first guess at the structure, which DFT may not use (6 atoms): 9 s on 4 vCPUs (Intel Xeon).", "r²SCAN+U single point, 30 runs: from 4 s (6 atoms, 90 k-points, spin-polarised, light settings) to 38 s (6 atoms, 1,584 k-points, spin-polarised) on 4 vCPUs (AMD EPYC), summing to 5.4 min.", "r²SCAN+U single point, 4 runs (spin-polarised): from 8 s (24 atoms, 96 k-points, light settings) to 24 s (24 atoms, 396 k-points) on 16 vCPUs (AMD EPYC), summing to 55 s.", "r²SCAN+U search for the lowest filling of the orbitals, 2 runs (6 atoms, 54 k-points, spin-polarised, light settings): 4 s each on 4 vCPUs (AMD EPYC).", "r²SCAN+U relaxation, 3 runs (spin-polarised): from 9 s (6 atoms, 700 k-points, 7 steps) to 24 s (24 atoms, 168 k-points, 6 steps) on 16 vCPUs (AMD EPYC), summing to 49 s.", "r²SCAN+U single point with band energies, 3 runs (6 atoms, 1,584 k-points, spin-polarised): from 10 s (bands at 598 k-points) to 14 s (bands at 986 k-points) on 16 vCPUs, summing to 38 s.", "r²SCAN+U single point with band energies, 3 runs (6 atoms, 1,584 k-points, spin-polarised): from 17 s (bands at 9 k-points) to 21 s (bands at 7 k-points) on 4 vCPUs (AMD EPYC), summing to 57 s.", "Together these used 64 vCPU-minutes."]}}